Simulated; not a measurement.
{"film": "amorphous In–Ga–Zn oxide (In:Ga:Zn = 1:3:6)", "defect": "two H in an oxygen vacancy", "method": "Plane-wave PAW DFT in VASP 6.6.1, with the potentials In_d, Ga_d_GW, Zn, O and H, at 450 eV, in a periodic amorphous cell of about 72 metal atoms, made self-consistent at the one k-point (¼, ¼, ¼). Each run begins with a rough one in PBEsol, which in a charged cell gives a BRMIX warning, as it starts from neutral atoms. Every run is a single point at a structure that r²SCAN relaxed in our DFT code, in a cell that a learned potential had quenched. A defect's structure is a minimum from a search about one site. It needn't be the lowest there, nor its charge the stable one. The cell has one defect for about 100 O, and a uniform background cancels any charge. Its O are matched to the perfect film's by the least movement, which also names any vacant site, and a distance from the defect is from the nearest of that site and its H. r²SCAN and LAK are meta-GGAs, and HSE06 is a screened hybrid. A shift is a core electron's binding energy, as XPS sees it, less its element's mean in the perfect cell. An initial-state shift has no hole, and is that of the depth of r²SCAN's 1s level, for the metals too. A shift with the hole comes from the cost in total energy of taking an electron from one atom's O 1s, In 3d, Ga 2p or Zn 2p shell and out of the cell, while the valence electrons relax, without spin, and the atoms and the other core electrons are held. That cost less the 1s level's depth is set against its mean over eight O, or two atoms of that metal, drawn at random from the perfect cell, and the difference is added to the initial-state shift. A defect's cell is aligned with the perfect one on the levels of the half of the atoms that lie furthest from the defect. The atoms described are any hydroxyl's O, the nearest metal to any H on metal and, where electrons are trapped, the nearby metal or pair of metals whose spheres gain most s electrons in r²SCAN. Beside an H, those must also match the metals that hold the electrons in our DFT code. If that leaves no O or no metal, the most changed one is added, which is that within 4 Å whose 1s level the defect moves most, up or down. In, Ga and Zn count as bonded to O within 2.65, 2.35 and 2.5 Å, and to H within 2.45, 2.2 and 2.25, and H to O within 1.3.", "film's_making": "The film is modelled by 8 cubic, periodic and stoichiometric cells of 154 atoms, with no surface and no hydrogen of their own. A learned potential cooled each from a melt, at 10 K/ps from 1,900 to 700 K, at no pressure. r²SCAN relaxed the cells to zero pressure, though a cube keeps a shear stress of about 1 GPa, and aged them: it put a vacancy (neutral, and +2) or a proton at each O, or a hydride beside each metal atom, relaxed, undid that and relaxed again, and kept any form that was over 0.04 eV lower with no O–O or metal–metal bond. A wider search can still find lower ones. A sputtered or ALD film isn't made so, and its structure may differ.", "known_errors": "An initial-state shift can have the wrong sign beside a defect: in our first 450 or so defects, r²SCAN's hole added 0.4 to 1.0 eV at a hydroxyl, and took 0.3 to 1.0 eV from a metal with trapped electrons, 0.2 ± 0.1 from a hydride's metal and 0.1 ± 0.2 from an O beside a vacancy. Beside a charged defect that was alone, with no free carriers, the shifts would be roughly 0.2 eV higher for each positive charge and lower for each negative one, which can be 100% of them, and that isn't added. The few drawn atoms leave the zero of the shifts with a hole unsure by about 0.04 eV, or 8% of a shift of 0.5 eV. In five defects' cells, a cutoff of 600 eV or four k-points moved r²SCAN's shifts by at most 0.01 eV, or 2% of their mean size. Between gases, such shifts were within about 5% of those of PySCF with all electrons, though each metal had only two or three gases. No larger cell was tried, and no second code has repeated a film.", "lab_check": "Against hydroxyls' measured O 1s shifts in eight crystalline hydroxides and oxyhydroxides, r²SCAN's were 14% (0.16 eV) off on average, mostly too small, which passes our bar of 25%. LAK's and HSE06's were 12% off. In amorphous InGaZnO₄, ZnGa₂O₄ and ZnAl₂O₄, seven separations of O 1s from a metal's line, less the same in that metal's own oxide, were 92% (0.23 eV) off in r²SCAN, which misses that bar, though the sources themselves scatter by 0.1 to 0.3 eV. The shifts of metal–metal bonds in GaSe and InSe had the right sign and were 33% too small, but are too few for a test. No shift at a vacancy or a hydride was checked.", "series": "XPS shifts: pairs of H in oxygen vacancies in amorphous In–Ga–Zn oxide (In:Ga:Zn = 1:3:6)", "cell": {"name": "cell 4, site 70", "atoms_with_no_defect": "In7 Ga21 Zn42 O84", "side_Å": 12.47, "film's_density_g/cm³": 5.44}, "charge": "+2", "hydrogen_is": "one H on metal and a hydroxyl", "metals_about_the_vacant_site_in_the_perfect_film": "GaZn3", "atoms_within_4_Å_of_the_defect_or_described_below,_by_their_numbers_in_this_cell,_xyz_in_Å": "the vacant site: -0.91 0.80 -0.22; H 153: 0.00 0.00 0.00; H 154: 1.56 0.54 2.23; O 108: 0.85 1.20 2.37; Ga 22: -0.60 0.47 1.40; O 148: -1.58 1.96 0.78; Zn 68: -0.81 -0.95 -1.27; O 110: 2.40 -1.05 1.95; Zn 61: -0.41 2.79 -0.63; Zn 39: -3.13 1.63 -0.35; Ga 11: 0.81 1.74 4.24; O 139: 1.11 -1.15 -1.95; O 98: 2.25 0.68 4.73; Zn 46: 2.63 -1.17 3.88; Ga 15: 2.01 0.46 -1.79; Ga 9: 3.69 -0.41 0.80; O 152: 0.79 1.87 -2.12; O 78: -1.42 -2.39 -0.24; O 150: 2.91 0.93 -0.26; O 141: -1.59 -0.69 2.37; O 140: -1.50 -0.34 -2.97; O 120: -0.62 0.67 4.73; O 116: -3.60 1.12 -2.21; Zn 41: -0.67 -1.25 4.12; Zn 65: 1.71 -2.89 1.78; O 87: 1.16 3.63 0.03; O 121: -4.33 0.22 0.41; O 137: 1.04 -1.93 4.75; Zn 31: -1.85 3.26 2.37; O 100: -0.08 3.81 2.82; O 84: -1.59 4.38 -1.05; Zn 30: -2.14 -2.56 1.71; Zn 32: -0.03 -3.75 0.09; O 138: 4.34 2.34 4.02; O 76: 5.25 0.25 1.47; Zn 49: -2.41 1.26 -3.76; Zn 66: -4.35 -0.61 -1.37; Zn 51: -3.84 0.03 2.34", "about_this_form": ["The perfect film here is a lower form of the cell, to which the search for this defect led, though the drawn atoms are the first form's.", "The film doesn't go back once this defect is undone, so its changes include a lasting rearrangement."], "atoms": [{"line": "O 1s of atom 108", "is": "a hydroxyl's O", "neighbours_(and_how_many_O_each_metal_has)": "Ga at 1.89 Å (3 O), Ga at 1.95 Å (4 O); H at 0.988 Å", "from_the_defect_Å": 0.99, "in_the_perfect_film": "Ga at 1.90 Å (4 O), Ga at 1.90 Å (4 O), Ga at 1.92 Å (4 O)", "moved_from_there_Å": 0.66, "initial-state_shift_in_r²SCAN_eV": 1.17, "of_which_the_change_from_the_perfect_film_eV": 0.55, "shift_with_the_hole_eV": {"r²SCAN": 1.89, "LAK": 2.03, "HSE06": 1.96}}, {"line": "Ga 2p of atom 22", "is": "the nearest metal to an H on metal", "neighbours": "O at 1.80, 1.89 and 1.89 Å; H at 1.60 Å; nearest metal Zn at 3.04 Å", "from_the_defect_Å": 1.6, "in_the_perfect_film": "O at 1.77, 1.88, 1.90 and 1.90 Å; nearest metal Zn at 3.03 Å", "moved_from_there_Å": 0.41, "initial-state_shift_in_r²SCAN_eV": 0.79, "of_which_the_change_from_the_perfect_film_eV": 0.78, "shift_with_the_hole_eV": {"r²SCAN": 0.67, "LAK": 0.65, "HSE06": 0.73}}], "other_atoms_within_4_Å": {"columns": "the atom (and its neighbours), its distance from the defect in Å, its initial-state shift in r²SCAN, and the change in that from the perfect film, in eV", "rows": ["O 148 (GaZn3) 1.67 1.26 1.17", "Zn 68 (3 O and 1 H, was 4 O) 1.78 0.84 0.83", "O 110 (GaZn2) 1.82 0.33 0.60", "Zn 61 (4 O) 2.09 0.68 -0.03", "Zn 39 (4 O, was 5 O) 2.38 0.60 0.22", "Ga 11 (4 O) 2.46 0.41 0.24", "O 139 (InGaZn2) 2.52 0.58 0.09", "O 98 (Ga2Zn2) 2.60 0.31 0.07", "Zn 46 (4 O) 2.60 0.07 0.19", "Ga 15 (4 O) 2.73 0.45 0.07", "Ga 9 (4 O) 2.73 -0.02 0.14", "O 152 (Ga2Zn2) 2.76 0.72 0.00", "O 78 (GaZn3) 2.79 -0.27 0.15", "O 150 (Ga2Zn) 2.86 0.18 -0.09", "O 141 (GaZn3, was GaZn2) 2.94 0.24 0.96", "O 140 (Zn4) 3.03 0.05 0.26", "O 120 (Ga2Zn) 3.32 -0.02 0.07", "O 116 (Zn4) 3.36 0.10 0.19", "Zn 41 (4 O) 3.43 -0.14 0.41", "Zn 65 (4 O) 3.46 0.06 0.58", "O 87 (GaZn2, was GaZn3) 3.52 -0.30 -0.57", "O 121 (GaZn3) 3.53 0.13 0.36", "O 137 (Zn4) 3.56 -0.12 0.18", "Zn 31 (4 O) 3.70 -0.03 0.22", "O 100 (Ga2Zn) 3.71 0.34 0.18", "O 84 (Zn4) 3.74 0.57 -0.11", "Zn 30 (5 O) 3.75 -0.29 0.24", "Zn 32 (4 O) 3.75 -0.07 0.47", "O 138 (GaZn3) 3.77 -0.34 0.01", "O 76 (Ga2Zn) 3.78 -0.22 0.06", "Zn 49 (4 O) 3.87 0.37 0.08", "Zn 66 (4 O) 3.89 0.36 0.22", "Zn 51 (5 O) 3.97 0.39 0.45"]}, "initial-state_shifts_in_r²SCAN_of_the_cell's_82_O_other_than_a_hydroxyl's": {"mean_change_from_the_perfect_film_of_the_18_within_4_Å_eV": 0.2, "greatest_eV": {"here": 1.26, "at_the_same_sites_in_the_perfect_film": 0.98}, "number_over_+0.8_eV": {"here": 4, "at_the_same_sites_in_the_perfect_film": 2}}, "rough_addition_to_the_shifts_beside_the_defect_if_it_were_alone,_with_no_background_or_free_carriers,_as_a_point_charge_in_the_film's_calculated_static_permittivity_eV": 0.47, "mean_seconds_for_one_hole_on_16_vCPUs,_with_the_last_two_starting_from_r²SCAN's_orbitals": {"the start in PBEsol": 271, "r²SCAN": 425, "LAK": 528, "HSE06": 2748}, "run_times": ["r²SCAN ground state, with core levels and field gradients, in VASP, 2 runs (154 to 155 atoms): 388 to 624 s each on 16 vCPUs (AMD EPYC).", "single points with a core hole in r²SCAN, then LAK, then HSE06, in VASP, 2 runs (155 atoms): 2,937 to 5,012 s each on 16 vCPUs (Intel Xeon).", "LAK ground state, with core levels and field gradients, in VASP (155 atoms): 503 s on 16 vCPUs (Intel Xeon).", "HSE06 ground state, with core levels and field gradients, in VASP (155 atoms): 2,388 s on 16 vCPUs (AMD EPYC)."]}